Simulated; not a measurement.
{"formula": "Tl2CaO4", "space_group": "Cmcm", "property": "dielectric response", "method": {"name": "r²SCAN perturbation theory, at 0 K", "program": "dft", "known_error": "In our tests against measurements, in r²SCAN, electronic permittivities of main-group and closed-shell compounds were typically 4% too high (65 crystals)."}, "notes": ["In our tests on crystals that have gaps under 1.5 eV and no Pb or Bi, the electronic permittivity was up to 40% off.", "The indices and the reflectance, at normal incidence, hold well below the gap and above the vibrations, and the polarisability is by Clausius and Mossotti's relation. A single permittivity is a mean over directions, and the single index and the reflectance follow from the mean electronic permittivity. The principal indices are listed lowest first, and the birefringence is their spread.", "Tensors have x along a and y in the plane of a and b, and a Born tensor is that of the atom at its site's listed position, with a row for each direction of the field. An element's sites are numbered in the structure's order.", "The listed frequencies are harmonic, at Γ and transverse, with each degenerate set given once, and a negative one is imaginary. Stability away from Γ wasn't calculated.", "The values leave out spin–orbit coupling."], "caution": "Some of these results are doubtful; see the notes after them.", "structure": {"cell": {"a": 3.335, "b": 11.074, "c": 10.51}, "sites": [["Tl", "8f", 0, 0.3655, 0.072], ["Ca", "4c", 0, 0.1089, 0.25], ["O", "4a", 0, 0, 0], ["O", "4c", 0, 0.4619, 0.25], ["O", "8f", 0, 0.2804, 0.617]], "relaxed_in": "r²SCAN", "starting_structure": "a measured one from the Crystallography Open Database"}, "values": {"static_permittivity": null, "electronic_permittivity": 6.01, "ionic_permittivity": null, "refractive_index": 2.45, "principal_refractive_indices": [2.437, 2.443, 2.477], "birefringence": 0.04, "reflectance_below_the_gap": 0.177, "electronic_polarisability_Å3_per_formula_unit": 14.5, "static_permittivity_tensor": null, "electronic_permittivity_tensor": [[5.97, 0, 0], [0, 5.94, 0], [0, 0, 6.13]], "born_charges_e": [{"site": "Tl", "mean": 3.57, "tensor": [[3.74, 0, 0], [0, 3.65, -0.02], [0, 0.46, 3.31]]}, {"site": "Ca", "mean": 2.52, "tensor": [[2.59, 0, 0], [0, 2.55, 0], [0, 0, 2.43]]}, {"site": "O1", "mean": -2.72, "tensor": [[-3.28, 0, 0], [0, -2.87, 0.63], [0, 0.65, -2.0]]}, {"site": "O2", "mean": -2.35, "tensor": [[-1.75, 0, 0], [0, -2.03, 0], [0, 0, -3.28]]}, {"site": "O3", "mean": -2.29, "tensor": [[-2.52, 0, 0], [0, -2.47, 0.03], [0, -0.12, -1.89]]}], "infrared_active_frequencies_cm-1": [-47, 95, 104, 107, 162, 195, 224, 232, 233, 271, 310, 312, 318, 374, 426, 462, 497, 520], "permittivity_that_each_adds": null, "other_optical_frequencies_cm-1": [34, 72, 73, 95, 118, 119, 133, 151, 177, 215, 240, 285, 287, 287, 292, 299, 301, 445, 451, 485, 561], "highest_polar_longitudinal_frequency_cm-1": 569}, "ground_state": {"method": "r²SCAN", "program": "dft", "energy_above_hull_meV_per_atom": 0, "magnetic_order": "none"}, "notes_on_the_results": {"notes": ["The least direct gap is only 0.59 eV in r²SCAN, whose gaps are usually too narrow, so the electronic permittivity and the figures that grow with it may be too large. In our tests r²SCAN's ε∞ was 7% above measurement in GaAs, but 29% in Cu₂O, whose band edge has d states.", "The static permittivity is too unsure to count as a result. A vibration at Γ is imaginary, at 47i cm⁻¹, so in r²SCAN the crystal would distort, unless zero-point motion or heat holds it. The ions' response holds only at a minimum. Moving the atoms along the vibration at 47i cm⁻¹ would lower the space group to Cmc2_1. From the electrons and the real vibrations alone, the static permittivity would be 26.8 along a, 24.3 along b and 19.6 along c, with a mean of 23.6. That leaves out a polar vibration that came out imaginary or at zero, so a real crystal's value may be far higher for a field along that vibration's dipole.", "The lowest optical vibration's kinetic energy is 49% O, 33% Tl and 17% Ca, and the highest one's 94% O.", "By site, the lowest vibration's kinetic energy is 42% O1, 33% Tl and 17% Ca.", "The structure's symmetry forbids piezoelectricity.", "The remaining notes are on the crystal's structure and ground state.", "In r²SCAN, a gap as narrow as this crystal's is often half the real one, or less."]}, "run_times": {"this_property": ["r²SCAN DFPT Γ-point phonons, permittivity and Born charges with their ground state (14 atoms, 192 k-points, further k-points of its own for the field's response): 1.7 min on 16 vCPUs (AMD EPYC)."]}}